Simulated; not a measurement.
{"film": "amorphous MgSiO₃", "gas": "H₂", "method": "Plane-wave PAW DFT in VASP 6.6.1, at Γ, in fixed periodic cells with one neutral molecule or atom of the gas. The learned potential PET-MAD-S 1.6, with D3, proposed the sites and paths, and chose the optimiser's steps. Any structure here was then relaxed on r²SCAN+rVV10's own forces, with a cutoff of 400 eV and VASP's standard PAW datasets for most non-metals. Those settings also gave the vibrations, and leave multiple bonds such as N₂'s about 1% too long. Energies are single points at those structures, with more accurate datasets and a cutoff of 600 eV, in r²SCAN+rVV10, rev-vdW-DF2, PBE0-D3(BJ) and r²SCAN. The last lacks long-range dispersion, and any of them may prefer another site or path than the first's. Spin is assumed to be absent. Energies have no zero-point or thermal term, unless they say so.", "cells": "The film is modelled by 5 periodic cells, with no surface, which were chosen from 8 for a low energy and a wide gap. They were quenched from the melt, with springs to keep hot anions from pairing: 5 by the learned potential NEP89, under 1 GPa, at a median of about 9 K/ps. The learned potential PET-MAD-S 1.6 then annealed each briefly and kept whichever of 210 or more local disturbances lowered it, and r²SCAN+rVV10 relaxed it to zero stress. This case tried 5 of them, with their atoms relaxed again in VASP.", "check_against_measurements": "This case has no verdict of its own. r²SCAN+rVV10's medians, with zero-point energy, were compared with measurements by marks that were set beforehand. Plain, melt-quenched amorphous SiO₂ passes, against silica glass. For He, Ne, H₂, O₂, Ar and N₂ the barriers to diffusion are off by 0.11 eV (14%) on average, and the permeabilities, at 200 to 1,000 °C, by a factor of 5. With Kr too, the permeabilities' activation energies are off by 0.16 eV (19%). Ar's barriers are too high, and O₂'s and N₂'s too low. SiO₂ of ordinary density that was built by bond switching is too open: its permeabilities are about 30 times too high, and their activation energies just miss their mark of 25%. A looser set of four barriers to diffusion, whose real films may differ from these cells, is off by 44%, and misses its mark of 35%. He's in amorphous ZrSiO₄ is within 1%, and water's is too low by under 10% in SiO₂ and by about a quarter in porous SiCOH, but H₂'s in hydrogenated carbon is six times too high. Against membranes that probably have pores or defects, with no mark, the activation energies of He and H₂ in SiC:H are six to eight times too high, and in the most methylated SiCOH, He's is about 20% too high and CO₂'s a third of the measured one. So a deposited film may pass a gas far more easily than these cells do.", "known_errors": "These are of the barrier to permeation in r²SCAN+rVV10, with percentages of the values' mean size. A case's cells scatter by 0.42 eV (37%) on average, as a standard deviation, so a median of five is itself rough. In cells of 22 films, nearly all of light elements, eight k-points or single points in a second code (our DFT code) each moved it by under 0.01 eV (under 1%) on average. Relaxing at the final settings moved it by 0.02 eV (1%), mostly through one cell that fell by a fifth. In the learned potential, eight copies of the cell with one molecule lowered it by 0.04 eV (3%) on average, and by up to 0.12 eV, in the 20 that converged. A harder search from another seed gave the same value, to 0.03 eV, in 24 of 28 cells, a lower one in two, a higher one in one, and no path in one. ", "film_alone": {"atoms_in_a_cell": {"Mg": 22, "O": 66, "Si": 22}, "density_g_per_cm3": 2.81, "median_gap_at_Γ_eV": {"r²SCAN+rVV10": 4.24, "rev-vdW-DF2": 3.65, "PBE0-D3(BJ)": 6.2, "r²SCAN": 4.34}}, "definitions": "A cell's path is the lowest that was found on which the gas can go on without end, in any one direction, through the periodic film. A window is a narrow place between two voids, and a top is a maximum of the energy along a path. The barrier to permeation is the highest top's energy minus the free gas's, and is negative where the whole path lies below that. The barrier to diffusion is that top's energy minus the cell's lowest site's, for a gas that has come to equilibrium among the sites. The gas has to stay whole, with no new covalent bond, though it may bind to a metal's ion, and H₂O, NH₃, HF and H₂ to any cation. Nothing here includes pinholes, cracks, grain boundaries, pores wider than a cell or transport after a reaction, any of which can carry far more in a real film. The potential searched the windows, dropping any hop in which the gas reacts, and it alone shows that a path joins up. DFT converged those of its tops that could be the highest, and their rivals, and then relaxed to both sides of the highest. A ring is a loop of the film's bonds at that top. The gas is followed in straight lines from the top to the minima on both sides, and may cross the smallest ring well before or after the top, which counts only if that ring is still whole. A larger ring is also named if one was found around the gas at the top. A top's lowest vibration is taken for the one along the path, and is left out. The gas's vibrations are harmonic, with the film held. One whose force constant is negative or under 0.05 eV/Å² is listed as soft, and is raised to that wherever it's used. The film's strain energy is that of its atoms as they stand, with the gas taken away, minus the relaxed film's. Two of the film's atoms count as bonded up to 0.33 Å beyond their covalent radii's sum, but not a metal to a metal, Si or Ge, nor two cations that only share an edge. A bond is listed as broken or made only if their distance also changes by more than 0.5 Å.", "cells_with_a_value": 5, "doubts": ["Some of these results are doubtful; see the notes after them."], "median_barrier_to_permeation_eV": {"r²SCAN+rVV10": 1.31, "rev-vdW-DF2": 1.36, "PBE0-D3(BJ)": 1.21, "r²SCAN": 1.41}, "methods_with_dispersion_agree_on_that": {"on_the_sign": true, "spread_eV": 0.15, "as_a_percent_of_r²SCAN+rVV10's": 11}, "median_barrier_to_diffusion_eV": {"r²SCAN+rVV10": 1.29, "rev-vdW-DF2": 1.42, "PBE0-D3(BJ)": 1.22, "r²SCAN": 1.27}, "r²SCAN+rVV10's_medians_with_the_gas's_zero-point_energy_eV": {"permeation": 1.5, "diffusion": 1.33}, "rough_permeability": {"about": "By transition-state theory at each cell's highest top alone: (kT/h) × (q_top/q_gas) × exp(−E/kT) × L²/(3V) ÷ RT. E is the barrier to permeation with no zero-point energy, L the path's repeat and V the cell's volume. q_top is the partition function of the gas's vibrations there, less the lowest, and q_gas the free ideal gas's in a unit volume, both from the bottoms of their wells. Every method takes r²SCAN+rVV10's vibrations. For a dilute gas, the flux through a film is this times the difference in pressure, divided by the thickness. It leaves out other paths and tops, tunnelling, the film's own motion and any change in the film on heating. It's therefore uncertain by a power of ten at best, and by many where the barrier is high, the film is cold or the cells differ.", "median_log10_of_mol_per_m_s_Pa": {"25 °C": {"r²SCAN+rVV10": -37.8, "rev-vdW-DF2": -38.9, "PBE0-D3(BJ)": -35.9, "r²SCAN": -39.2}, "200 °C": {"r²SCAN+rVV10": -28.8, "rev-vdW-DF2": -29.6, "PBE0-D3(BJ)": -27.6, "r²SCAN": -29.7}, "400 °C": {"r²SCAN+rVV10": -24.3, "rev-vdW-DF2": -24.9, "PBE0-D3(BJ)": -23.4, "r²SCAN": -24.9}, "900 °C": {"r²SCAN+rVV10": -19.6, "rev-vdW-DF2": -20.0, "PBE0-D3(BJ)": -19.1, "r²SCAN": -20.0}}, "r²SCAN+rVV10's_in_each_cell": {"25 °C": [-38.1, -31.7, -37.8, -41.1, -31.9], "200 °C": [-29.1, -25.0, -28.8, -31.0, -25.2], "400 °C": [-24.5, -21.7, -24.3, -25.9, -21.7], "900 °C": [-19.8, -18.2, -19.6, -20.7, -18.2]}}, "by_cell": {"cell 1": {"search": "The potential tried 74 windows and relaxed 65 hops among 36 sites, in 47,994 force calls. The path repeats after 10.8 Å. DFT was run at 1 of its 3 tops, and at 3 of rival paths.", "highest_top": {"energy_above_the_free_gas_eV": {"r²SCAN+rVV10": 1.31, "rev-vdW-DF2": 1.36, "PBE0-D3(BJ)": 1.26, "r²SCAN": 1.42}, "r²SCAN+rVV10": {"it_is": "a converged saddle", "zero-point_energy_above_the_free_gas's_eV": 0.19, "gas's_wavenumbers_per_cm": [550, 680, 770, 1020, 4450], "gas's_bonds_Å": [0.736], "nearest_contacts_Å": "H···O 2.10, H···O 2.15, H···O 2.25, H···O 2.28, H···Mg 2.28, H···O 2.31", "gas's_Bader_charge": -0.03, "from_its_centre_to_the_untouched_film's_nearest_atom_Å": 1.74, "film's_largest_move_Å": "O 0.49", "film's_strain_energy_eV": 0.46, "film's_bonds_changed": "none", "gas's_atoms_from_its_centre_Å": "H 0.10 -0.29 0.20; H -0.10 0.29 -0.20", "film's_atoms_within_4_Å_of_that_centre": "O -1.88 -1.11 0.29; O 1.19 0.49 -1.84; Mg 0.48 1.38 1.72; O 2.05 0.64 0.81; Si 2.35 0.20 -0.72; O -0.47 -0.53 2.39; O -1.63 1.36 1.36; O -1.33 0.16 -2.16; Si -1.93 -0.19 1.67; Si -2.19 -0.90 -1.27; Si 0.12 0.18 -2.97; O 2.91 -1.26 -0.76; Mg 2.55 -0.77 2.26; Si -0.09 -1.85 3.26; O 1.54 0.78 3.35; O 0.31 -1.35 -3.54; O -2.27 -2.37 -1.92; O -3.58 -0.05 -1.40; O 3.40 1.34 -1.30; O 1.36 -2.35 2.82"}}, "barrier_to_diffusion_eV": {"r²SCAN+rVV10": 1.45, "rev-vdW-DF2": 1.44, "PBE0-D3(BJ)": 1.42, "r²SCAN": 1.45}, "the_step_across_that_top_in_r²SCAN+rVV10": {"gas's_move_Å": 5.7, "film's_largest_move_Å": 0.1, "smallest_ring_found_that_the_gas_passes_through": "MgSi₄O₅", "top_above_the_minima_on_its_two_sides,_at_the_relaxations'_settings_eV": [1.44, 1.38]}}, "cell 2": {"search": "The potential tried 72 windows and relaxed 48 hops among 43 sites, in 32,993 force calls. The path repeats after 11.2 Å. DFT was run at 3 of its 8 tops, and at 3 of rival paths.", "highest_top": {"energy_above_the_free_gas_eV": {"r²SCAN+rVV10": 0.94, "rev-vdW-DF2": 1.07, "PBE0-D3(BJ)": 0.85, "r²SCAN": 1.04}, "r²SCAN+rVV10": {"it_is": "a converged saddle", "zero-point_energy_above_the_free_gas's_eV": 0.18, "gas's_wavenumbers_per_cm": [610, 770, 780, 860, 4230], "gas's_bonds_Å": [0.75], "nearest_contacts_Å": "H···O 1.87, H···O 2.09, H···O 2.25, H···O 2.27, H···Mg 2.29, H···Mg 2.29", "gas's_Bader_charge": -0.07, "from_its_centre_to_the_untouched_film's_nearest_atom_Å": 1.81, "film's_largest_move_Å": "Mg 0.99", "film's_strain_energy_eV": 0.38, "film's_bonds_changed": {"broken": {"Mg–O": 5}, "made": {"Mg–O": 4}}, "gas's_atoms_from_its_centre_Å": "H -0.15 0.30 0.16; H 0.15 -0.30 -0.16", "film's_atoms_within_4_Å_of_that_centre": "O 1.46 -1.36 -0.97; Mg -0.92 -1.01 1.88; Mg -1.70 -0.53 -1.50; O -1.64 -1.68 0.12; O 0.46 1.70 1.60; Mg 2.28 0.51 -0.84; O -2.11 1.28 -0.31; O 0.99 2.02 -1.19; Mg -0.36 2.61 0.18; O 0.70 -2.13 1.56; Si 1.35 -2.52 0.13; O 2.64 0.13 1.28; Si 1.83 1.24 2.20; O -2.39 0.31 2.23; Si -3.10 1.03 0.98; O -1.47 -2.01 -2.73; O 2.48 0.11 -2.80; Si 0.69 2.97 -2.46; Si -2.51 -3.02 0.36; O 0.81 -3.87 -0.59"}}, "barrier_to_diffusion_eV": {"r²SCAN+rVV10": 1.09, "rev-vdW-DF2": 1.16, "PBE0-D3(BJ)": 1.02, "r²SCAN": 1.08}, "the_step_across_that_top_in_r²SCAN+rVV10": {"gas's_move_Å": 3.6, "film's_largest_move_Å": 0.9, "smallest_ring_found_that_the_gas_passes_through": "Mg₄SiO₅", "top_above_the_minima_on_its_two_sides,_at_the_relaxations'_settings_eV": [1.22, 0.07]}}, "cell 3": {"search": "The potential tried 74 windows and relaxed 45 hops among 41 sites, in 38,903 force calls. The path repeats after 14.7 Å. DFT was run at 4 of its 11 tops, and at 3 of rival paths.", "highest_top": {"energy_above_the_free_gas_eV": {"r²SCAN+rVV10": 1.32, "rev-vdW-DF2": 1.52, "PBE0-D3(BJ)": 1.21, "r²SCAN": 1.41}, "r²SCAN+rVV10": {"it_is": "a converged saddle", "zero-point_energy_above_the_free_gas's_eV": 0.18, "gas's_wavenumbers_per_cm": [550, 720, 860, 1290, 3810], "gas's_bonds_Å": [0.774], "nearest_contacts_Å": "H···O 1.69, H···Mg 1.84, H···O 2.41, H···O 2.43, H···O 2.50, H···O 2.53", "gas's_Bader_charge": -0.04, "from_its_centre_to_the_untouched_film's_nearest_atom_Å": 1.1, "film's_largest_move_Å": "Mg 0.91", "film's_strain_energy_eV": 1.21, "film's_bonds_changed": {"broken": {"Mg–O": 1}}, "gas's_atoms_from_its_centre_Å": "H -0.07 0.32 0.21; H 0.06 -0.32 -0.21", "film's_atoms_within_4_Å_of_that_centre": "Mg -0.48 -0.44 1.83; O 0.16 -1.01 -1.75; O 1.72 1.63 -0.79; O -0.83 2.11 -1.20; Mg -1.25 0.32 -2.29; O 1.11 0.51 2.40; O -1.78 0.96 1.97; Si 0.52 2.74 -0.62; O -0.76 -2.26 1.81; O 2.90 -0.71 0.77; O 0.48 2.93 1.04; Si 0.02 -2.58 -1.91; O -2.71 -1.13 -1.76; Si 2.57 -0.15 2.28; O -0.23 -3.44 -0.45; Mg -0.30 2.08 2.81; Si 3.08 1.36 -1.59; Si -1.29 -3.43 0.82; Si -3.36 0.78 1.78"}}, "barrier_to_diffusion_eV": {"r²SCAN+rVV10": 1.29, "rev-vdW-DF2": 1.42, "PBE0-D3(BJ)": 1.22, "r²SCAN": 1.27}, "the_step_across_that_top_in_r²SCAN+rVV10": {"gas's_move_Å": 3.0, "film's_largest_move_Å": 0.9, "smallest_ring_found_that_the_gas_passes_through": "Mg₂Si₃O₅", "larger_ring_found_around_the_gas_at_the_top": "Mg₃Si₃O₆", "top_above_the_minima_on_its_two_sides,_at_the_relaxations'_settings_eV": [0.01, 0.76]}}, "cell 4": {"search": "The potential tried 73 windows and relaxed 82 hops among 46 sites, in 53,810 force calls. The path repeats after 10.4 Å. DFT was run at 2 of its 7 tops, and at 13 of rival paths.", "highest_top": {"energy_above_the_free_gas_eV": {"r²SCAN+rVV10": 1.46, "rev-vdW-DF2": 1.53, "PBE0-D3(BJ)": 1.36, "r²SCAN": 1.57}, "r²SCAN+rVV10": {"it_is": "a converged saddle", "zero-point_energy_above_the_free_gas's_eV": 0.21, "gas's_wavenumbers_per_cm": [420, 810, 1040, 1190, 4370], "gas's_bonds_Å": [0.739], "nearest_contacts_Å": "H···Mg 1.86, H···O 1.97, H···O 2.06, H···O 2.24, H···Si 2.28, H···O 2.37", "gas's_Bader_charge": -0.03, "from_its_centre_to_the_untouched_film's_nearest_atom_Å": 1.8, "film's_largest_move_Å": "O 0.29", "film's_strain_energy_eV": 0.32, "film's_bonds_changed": "none", "gas's_atoms_from_its_centre_Å": "H -0.05 0.17 0.33; H 0.05 -0.17 -0.33", "film's_atoms_within_4_Å_of_that_centre": "Mg 1.58 -1.00 0.34; O -1.94 -0.65 -0.35; O -0.57 2.04 0.06; O 1.97 0.99 -0.30; Si -1.20 -2.07 -0.33; O 0.14 -2.40 0.46; Si 0.97 2.28 -0.32; Mg -2.05 1.28 -1.19; O 0.99 -1.05 2.42; O 1.79 -1.57 -1.57; Si -0.35 -0.47 3.08; Mg 2.55 0.08 -1.95; O -0.38 1.16 3.07; O -1.77 -1.18 2.56; O -1.14 -2.70 -1.84; O 1.01 2.99 -1.79; O 3.48 -0.80 0.80; O 1.75 3.17 0.84; O -1.17 1.85 -3.04; O -2.06 -0.62 -3.11; O -2.34 -2.94 0.54; Mg 0.77 -3.16 2.19; Mg 3.58 1.18 1.10; Mg -3.87 -0.70 0.14"}}, "barrier_to_diffusion_eV": {"r²SCAN+rVV10": 1.6, "rev-vdW-DF2": 1.61, "PBE0-D3(BJ)": 1.53, "r²SCAN": 1.59}, "the_step_across_that_top_in_r²SCAN+rVV10": {"gas's_move_Å": 3.4, "film's_largest_move_Å": 0.2, "smallest_ring_found_that_the_gas_passes_through": "Mg₂Si₂O₄", "top_above_the_minima_on_its_two_sides,_at_the_relaxations'_settings_eV": [0.69, 1.18]}}, "cell 5": {"search": "The potential tried 74 windows and relaxed 53 hops among 30 sites, in 46,352 force calls. The path repeats after 10.9 Å. DFT was run at 1 of its 5 tops, and at 5 of rival paths.", "highest_top": {"energy_above_the_free_gas_eV": {"r²SCAN+rVV10": 0.96, "rev-vdW-DF2": 0.95, "PBE0-D3(BJ)": 0.94, "r²SCAN": 1.08}, "r²SCAN+rVV10": {"it_is": "a converged saddle", "zero-point_energy_above_the_free_gas's_eV": 0.17, "gas's_wavenumbers_per_cm": [480, 710, 850, 880, 4300], "gas's_bonds_Å": [0.747], "nearest_contacts_Å": "H···O 1.96, H···O 2.13, H···Mg 2.19, H···Mg 2.21, H···O 2.28, H···O 2.29", "gas's_Bader_charge": -0.04, "from_its_centre_to_the_untouched_film's_nearest_atom_Å": 1.98, "film's_largest_move_Å": "O 0.65", "film's_strain_energy_eV": 0.41, "film's_bonds_changed": {"broken": {"Mg–O": 2}, "made": {"Mg–O": 1}}, "gas's_atoms_from_its_centre_Å": "H 0.01 0.10 0.36; H -0.01 -0.10 -0.36", "film's_atoms_within_4_Å_of_that_centre": "Mg 1.92 0.97 -0.25; O -1.51 -0.56 -1.52; Mg -1.81 1.14 -0.61; O 2.01 -0.90 0.79; O 0.93 1.03 2.04; O -1.63 1.31 1.39; O 0.86 1.75 -1.70; Si -1.73 -1.98 -0.85; O 1.87 -0.55 -2.21; Si 1.91 -0.23 2.26; Si -0.60 1.34 2.62; O -0.44 -2.95 -0.66; Mg 1.37 -2.84 0.21; O -2.60 -1.82 0.53; Si 1.30 0.85 -2.96; O -1.92 1.89 -2.48; O 1.41 -1.37 3.30; O 2.60 2.91 0.11; O -1.74 3.47 -0.49; Mg -1.96 0.21 -3.40"}}, "barrier_to_diffusion_eV": {"r²SCAN+rVV10": 1.05, "rev-vdW-DF2": 0.97, "PBE0-D3(BJ)": 1.07, "r²SCAN": 1.06}, "the_step_across_that_top_in_r²SCAN+rVV10": {"gas's_move_Å": 4.4, "film's_largest_move_Å": 1.3, "smallest_ring_found_that_the_gas_passes_through": "Mg₂Si₃O₅", "top_above_the_minima_on_its_two_sides,_at_the_relaxations'_settings_eV": [1.0, 0.33]}}}, "notes_on_the_results": {"doubts": ["At cell 2's highest top, the film has settled 0.09 eV below its first form, even with the gas taken out, so that energy counts from the settled film.", "The search in cell 4 stopped at its limit, so a lower path is more likely to have been missed there."]}, "run_times": ["r²SCAN+rVV10 relaxation and vibrations of the free gas, in VASP (2 atoms): 198 s on 16 vCPUs (AMD EPYC).", "single points in r²SCAN+rVV10, then rev-vdW-DF2, then r²SCAN, then PBE0-D3(BJ), in VASP, 17 runs (2 to 112 atoms): 162 to 1,727 s each on 16 vCPUs (AMD EPYC, Intel Xeon).", "r²SCAN+rVV10 relaxation of the film alone, in VASP, 11 runs (110 atoms): 108 to 597 s each on 16 vCPUs (AMD EPYC, Intel Xeon).", "the search for sites and paths with the learned potential PET-MAD-S 1.6, 5 runs (112 atoms): 7,224 to 10,473 s each on 16 vCPUs (AMD EPYC, Intel Xeon).", "r²SCAN+rVV10 relaxation of the gas at a site, in VASP, 17 runs (112 atoms): 108 to 392 s each on 16 vCPUs (AMD EPYC, Intel Xeon).", "r²SCAN+rVV10 search for the saddle at a top, in VASP, 38 runs (112 atoms): 230 to 1,200 s each on 16 vCPUs (AMD EPYC, Intel Xeon).", "r²SCAN+rVV10 relaxations from both sides of the highest top, in VASP, 5 runs (112 atoms): 1,012 to 1,466 s each on 16 vCPUs (AMD EPYC, Intel Xeon).", "single points in r²SCAN+rVV10, in VASP, 10 runs (110 atoms): 181 to 319 s each on 16 vCPUs (AMD EPYC, Intel Xeon).", "r²SCAN+rVV10 vibrations of the gas in the held film, in VASP, 10 runs (112 atoms): 410 to 844 s each on 16 vCPUs (AMD EPYC, Intel Xeon)."]}